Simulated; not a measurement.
{"formula": "Ca2Al2O5", "space_group": "Ima2", "property": "phonon spectrum", "method": {"name": "harmonic phonons by finite displacements in r²SCAN", "program": "The DFT code for the forces and phonopy 4.13 for the interpolation, with our own scripts for the force constants and sums", "known_error": "In our tests of r²SCAN on insulators without moments, the highest optical frequency at Γ, without any longitudinal shift, was typically 1.3% from the measured one (91 crystals) and the entropy at 298 K 1.2% (62), with nine in ten within about 6 and 4%, but one soft polar mode was 30% too low."}, "notes": ["The force constants are from frozen waves at 10 distinct wavevectors, on a superlattice that is at least 10 Å across.", "The LO–TO splitting is from Born charges and ε∞ found by perturbation theory with r²SCAN.", "The optical frequencies at Γ are without the shift of the longitudinal modes.", "The sums over the modes are given whether or not the crystal survives to each temperature, and leave out anharmonicity and thermal expansion.", "An instability between the calculated wavevectors could be missed, as could a weak one to a uniform strain.", "The Debye temperature is that of a Debye spectrum with the same mean frequency, and can lie far from the usual one, which rests on the sound waves.", "The dispersion's lines are in the reciprocal axes of the conventional cell, and run from Γ up to the wave that doubles the primitive cell. A point with * is interpolated, which is least sure for the lowest branches, and can make a real mode imaginary. At ζ = 0 the longitudinal modes have their shift for that direction.", "Wavevectors q are in the reciprocal axes of the conventional cell. After ≡ comes the shortest equivalent one.", "The remaining notes are on the crystal's structure and ground state.", "The measured crystal that matches it was made under high pressure, and may be only metastable at normal pressure.", "The gap in r²SCAN is typically 20 to 30% too narrow, by our tests."], "structure": {"cell": {"a": 14.374, "b": 5.404, "c": 5.228}, "sites": [["Ca", "8c", 0.1074, 0.0245, 0], ["Al", "4a", 0, 0, 0.4936], ["Al", "4b", 0.25, 0.5744, 0.0427], ["O", "4b", 0.25, 0.6365, 0.3791], ["O", "8c", 0.0104, 0.7477, 0.2447], ["O", "8c", 0.1412, 0.0562, 0.4792]], "relaxed_in": "r²SCAN", "starting_structure": "a measured one from the Crystallography Open Database"}, "values": {"has_imaginary_modes": false, "highest_frequency_cm-1": 901, "optical_frequencies_at_gamma_cm-1": [161, 162, 169, 180, 193, 198, 211, 223, 227, 230, 233, 244, 245, 260, 266, 271, 275, 280, 309, 315, 322, 337, 342, 347, 356, 385, 395, 399, 402, 444, 446, 452, 454, 460, 463, 474, 508, 532, 558, 566, 572, 597, 638, 671, 699, 711, 749, 769, 782, 823, 825], "highest_longitudinal_frequency_at_gamma_cm-1": 901, "frequencies_at_zone_boundary_cm-1": {"q = (0, 0, 1) ≡ (1, 0, 0)": [92, 103, 146, 149, 152, 160, 182, 182, 189, 196, 199, 214, 227, 227, 252, 253, 255, 261, 264, 290, 301, 307, 315, 315, 323, 348, 357, 361, 381, 394, 423, 431, 443, 446, 447, 452, 455, 461, 505, 549, 554, 555, 563, 602, 621, 639, 660, 677, 749, 773, 773, 781, 798, 900], "q = (1/2, 1/2, 0)": [100, 121, 130, 140, 144, 158, 170, 172, 198, 201, 203, 209, 216, 234, 247, 248, 267, 269, 281, 292, 294, 305, 318, 320, 337, 354, 372, 385, 394, 397, 414, 417, 431, 444, 458, 464, 490, 497, 501, 512, 525, 563, 563, 580, 595, 620, 686, 717, 749, 756, 773, 806, 831, 843], "q = (1/2, 0, 1/2)": [102, 102, 143, 143, 166, 166, 186, 186, 201, 201, 222, 222, 240, 240, 246, 246, 281, 281, 290, 290, 310, 310, 320, 320, 351, 351, 372, 372, 391, 391, 415, 415, 430, 430, 461, 461, 482, 482, 512, 512, 562, 562, 586, 586, 596, 596, 681, 681, 748, 748, 803, 803, 835, 835], "q = (0, 1/2, 1/2)": [102, 104, 153, 159, 168, 178, 183, 185, 192, 193, 206, 219, 231, 237, 240, 257, 258, 273, 291, 297, 315, 328, 339, 357, 365, 369, 381, 383, 387, 396, 402, 404, 413, 428, 432, 435, 453, 472, 497, 524, 590, 599, 618, 623, 640, 643, 649, 649, 737, 756, 795, 797, 807, 825]}, "dispersion_cm-1": {"(ζ, 0, 0)": {"ζ = 0": [0, 0, 0, 161, 162, 169, 180, 193, 198, 211, 224, 230, 230, 233, 244, 248, 266, 271, 272, 275, 280, 309, 322, 335, 342, 347, 356, 363, 385, 395, 399, 402, 444, 446, 452, 454, 463, 474, 508, 531, 558, 566, 566, 597, 623, 638, 671, 699, 711, 749, 769, 782, 823, 901], "ζ = 1/2*": [59, 63, 93, 155, 159, 164, 174, 182, 197, 204, 226, 230, 231, 238, 241, 249, 250, 267, 270, 292, 296, 303, 307, 320, 329, 349, 357, 372, 382, 396, 409, 415, 445, 446, 452, 454, 456, 468, 506, 538, 557, 562, 563, 600, 622, 638, 667, 680, 745, 749, 771, 781, 815, 900], "ζ = 1": [92, 103, 146, 149, 152, 160, 182, 182, 189, 196, 199, 214, 227, 227, 252, 253, 255, 261, 264, 290, 301, 307, 315, 315, 323, 348, 357, 361, 381, 394, 423, 431, 443, 446, 447, 452, 455, 461, 505, 549, 554, 555, 563, 602, 621, 639, 660, 677, 749, 773, 773, 781, 798, 900]}, "(0, ζ, 0)": {"ζ = 0": [0, 0, 0, 161, 162, 169, 180, 193, 198, 213, 223, 227, 230, 233, 244, 245, 260, 266, 275, 280, 288, 309, 315, 337, 342, 346, 347, 356, 393, 395, 399, 406, 446, 452, 454, 460, 463, 474, 508, 532, 537, 558, 566, 572, 611, 638, 699, 699, 749, 753, 769, 823, 825, 838], "ζ = 1/2*": [102, 117, 128, 145, 156, 158, 161, 176, 181, 195, 212, 214, 225, 229, 244, 248, 267, 271, 279, 289, 300, 305, 312, 326, 339, 353, 370, 388, 391, 393, 418, 420, 427, 443, 460, 461, 493, 497, 499, 512, 529, 562, 563, 573, 602, 618, 693, 701, 749, 765, 778, 805, 819, 848], "ζ = 1": [92, 103, 146, 149, 152, 160, 182, 182, 189, 196, 199, 214, 227, 227, 252, 253, 255, 261, 264, 290, 301, 307, 315, 315, 323, 348, 357, 361, 381, 394, 423, 431, 443, 446, 447, 452, 455, 461, 505, 549, 554, 555, 563, 602, 621, 639, 660, 677, 749, 773, 773, 781, 798, 900]}, "(0, 0, ζ)": {"ζ = 0": [0, 0, 0, 161, 169, 180, 180, 193, 211, 223, 224, 227, 230, 233, 244, 245, 260, 270, 271, 275, 309, 315, 318, 322, 337, 342, 351, 356, 385, 397, 399, 402, 444, 452, 454, 457, 460, 474, 498, 532, 558, 563, 566, 572, 597, 671, 679, 699, 711, 768, 782, 823, 825, 829], "ζ = 1/2*": [99, 102, 137, 158, 169, 174, 174, 180, 199, 205, 211, 225, 225, 236, 258, 265, 271, 284, 298, 299, 301, 304, 314, 328, 337, 358, 365, 376, 392, 399, 414, 418, 429, 432, 439, 478, 480, 493, 495, 521, 550, 575, 581, 589, 593, 596, 676, 689, 724, 778, 803, 808, 809, 847], "ζ = 1": [92, 103, 146, 149, 152, 160, 182, 182, 189, 196, 199, 214, 227, 227, 252, 253, 255, 261, 264, 290, 301, 307, 315, 315, 323, 348, 357, 361, 381, 394, 423, 431, 443, 446, 447, 452, 455, 461, 505, 549, 554, 555, 563, 602, 621, 639, 660, 677, 749, 773, 773, 781, 798, 900]}}, "density_of_states": {"bin_width_cm-1": 50, "percent_of_modes": [0, 1, 5, 11, 11, 9, 9, 9, 9, 7, 5, 5, 4, 4, 2, 4, 4, 1]}, "mean_frequency_cm-1": 404, "mean_frequency_by_element_cm-1": {"Ca": 238, "Al": 440, "O": 455}, "debye_temperature_of_the_mean_frequency_K": 774, "widest_gap_cm-1": 0, "zero_point_energy_meV_per_atom": 75.0, "vibrational_free_energy_meV_per_atom": {"50 K": 75, "100 K": 74, "200 K": 68, "298 K": 55, "600 K": -19, "1000 K": -172}, "vibrational_entropy_J_per_K_mol_atoms": {"50 K": 0.5, "100 K": 2.8, "200 K": 9.5, "298 K": 15.9, "600 K": 30.4, "1000 K": 42.4}, "isochoric_heat_capacity_J_per_K_mol_atoms": {"50 K": 1.4, "100 K": 6.0, "200 K": 13.7, "298 K": 18.1, "600 K": 22.7, "1000 K": 24.1}, "isochoric_specific_heat_at_298_K_J_per_g_K": 0.76, "mean_on_site_force_constant_N_per_m": {"Ca": 158, "Al": 374, "O": 232}, "rms_displacement_along_one_axis_at_298_K_Å": {"Ca": 0.075, "Al": 0.066, "O": 0.076}, "rms_displacement_along_one_axis_at_0_K_Å": {"Ca": 0.046, "Al": 0.044, "O": 0.054}, "rms_displacement_by_axis_at_298_K_Å": {"Ca": {"a": 0.066, "b": 0.074, "c": 0.084}, "Al": {"a": 0.077, "b": 0.06, "c": 0.06}, "O": {"a": 0.075, "b": 0.074, "c": 0.079}}}, "ground_state": {"method": "r²SCAN", "program": "dft", "energy_above_hull_meV_per_atom": 0, "magnetic_order": "none"}, "notes_on_the_results": {"notes": ["The zone's boundary is listed only where a wave doubles the cell. The softest mode there has 63% of its kinetic energy on Ca, 22% on O and 15% on Al, and moves the atoms mostly along c. Ca moves furthest.", "The spectrum has no gap wider than 6 cm⁻¹."]}, "run_times": {"this_property": ["r²SCAN single point, 31 runs (18 atoms, 72 k-points): 12 to 20 s each on 4 vCPUs (AMD EPYC), summing to 8.1 min.", "r²SCAN single point, 228 runs: from 9 s (36 atoms, 36 k-points) to 87 s (108 atoms, 12 k-points) on 16 vCPUs (AMD EPYC), summing to 2.1 h.", "r²SCAN DFPT permittivity and Born charges with their ground state (18 atoms, 72 k-points, further k-points of its own for the field's response): 16 s on 16 vCPUs (AMD EPYC).", "phonopy, phonon spectrum and thermal properties from given force constants (18 atoms): 11 s on 4 vCPUs (AMD EPYC).", "phonopy, phonon density of states from given force constants (18 atoms): 6 s on 4 vCPUs (AMD EPYC).", "phonopy, phonon dispersion from given force constants (18 atoms): 2 s on 4 vCPUs (AMD EPYC).", "Together these used 35 vCPU-hours."]}}